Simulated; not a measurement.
{"material": "amorphous Sb₄₀Se₄₇S₁₃", "nominal_atomic_percent": {"S": 13.0, "Sb": 40.0, "Se": 47.0}, "how_its_cells_were_made": "A learned potential (a NEP) cooled 6 melts of about 100 atoms (starting temperature 1200 K) at 0.7 to 2.1 K/ps, under 0.3 GPa, and another, PET-MAD, annealed them. VASP, in r²SCAN+rVV10 without spin, then relaxed each glass's atoms and volume at 0 K. The melts were cooled under a load, which was chosen to bring six trial glasses near their measured densities. So fast a quench leaves more disorder than a real glass has, and the composition may really crystallise or unmix.", "cell": "Number 6 of 6. One cell's values scatter about the glass's.", "atoms_in_the_cell": {"S": 13, "Sb": 40, "Se": 47}, "structure": {"method": "A learned potential's quench, last relaxed in r²SCAN+rVV10 by our DFT code.", "cubic_cell_side_angstrom": 14.356, "positions_angstrom": {"S": [[6.22, 14.05, 12.07], [6.05, 8.51, 12.0], [12.42, 4.93, 6.92], [8.86, 9.93, 7.08], [12.41, 8.43, 6.86], [11.27, 12.71, 12.71], [2.71, 8.72, 10.4], [11.08, 3.38, 14.12], [11.26, 4.32, 3.24], [1.04, 7.02, 6.18], [6.71, 13.61, 1.38], [2.86, 3.78, 6.3], [4.81, 6.63, 5.53]], "Sb": [[0.36, 10.76, 7.42], [6.25, 11.42, 11.71], [1.02, 11.08, 3.3], [10.22, 6.09, 12.09], [0.23, 8.93, 10.26], [8.0, 0.02, 13.8], [3.5, 7.85, 8.17], [11.36, 9.98, 5.29], [4.06, 1.12, 8.16], [9.61, 3.13, 1.77], [13.78, 2.88, 6.3], [2.72, 12.27, 10.27], [2.29, 5.58, 4.66], [13.27, 2.86, 10.9], [2.16, 4.94, 11.49], [10.19, 10.64, 11.64], [7.78, 12.1, 6.54], [10.77, 14.18, 6.7], [5.21, 5.57, 13.76], [0.12, 8.61, 14.18], [3.76, 12.55, 5.7], [12.23, 1.19, 14.16], [10.59, 7.08, 2.22], [6.8, 5.97, 3.06], [4.54, 10.91, 1.77], [12.97, 12.83, 10.96], [11.47, 10.79, 1.52], [6.99, 8.43, 6.23], [2.29, 13.8, 13.96], [1.66, 5.02, 0.85], [5.68, 4.81, 6.93], [7.22, 7.2, 10.1], [13.14, 6.58, 5.27], [2.9, 2.06, 4.43], [9.88, 3.04, 9.03], [13.22, 14.24, 3.08], [5.79, 1.51, 1.87], [9.82, 4.49, 5.3], [7.49, 0.28, 9.79], [7.68, 8.51, 13.92]], "Se": [[14.16, 1.68, 1.51], [10.82, 0.13, 1.69], [11.82, 4.99, 10.29], [13.07, 11.99, 5.84], [5.93, 2.4, 9.39], [0.43, 11.03, 11.87], [7.98, 6.21, 7.39], [12.17, 1.77, 8.69], [5.96, 11.29, 4.84], [4.59, 5.69, 9.24], [5.75, 8.19, 1.19], [9.2, 9.34, 2.15], [11.77, 11.08, 9.51], [2.41, 0.2, 11.42], [0.18, 4.05, 4.0], [14.14, 6.63, 1.52], [5.03, 1.04, 5.68], [2.5, 10.21, 6.01], [11.74, 1.61, 5.0], [7.51, 3.68, 4.26], [3.08, 12.87, 3.05], [1.09, 0.42, 5.19], [9.36, 1.55, 11.11], [13.95, 7.16, 12.06], [12.85, 9.21, 3.17], [8.69, 1.34, 7.21], [8.59, 5.58, 1.05], [5.64, 9.34, 8.3], [7.96, 4.99, 11.43], [9.64, 7.05, 4.64], [3.45, 1.46, 0.76], [1.02, 13.08, 8.44], [3.74, 11.62, 13.71], [7.17, 2.47, 14.22], [11.91, 9.08, 13.97], [2.58, 9.25, 2.27], [7.8, 11.13, 13.81], [9.46, 12.97, 4.73], [1.01, 3.38, 9.56], [14.15, 12.11, 1.21], [8.32, 11.63, 10.11], [2.89, 6.81, 13.78], [0.52, 3.77, 13.21], [4.9, 13.05, 8.66], [4.24, 3.6, 12.34], [4.91, 4.57, 1.88], [9.87, 7.91, 10.27]]}}, "density": {"method": "The volume that VASP's r²SCAN+rVV10 gave after the learned potential's quench.", "known_error": "It was about 4% under the measured density in 32 chalcogenide glasses and films.", "g_per_cm3": 5.05}, "thermal_conductivity": {"method": "Calculated by the harmonic theory of Allen and Feldman, in r²SCAN+rVV10 without spin, by our plane-wave PAW DFT code. That relaxed the cell's atoms again at its volume, to 0.003 eV/Å, and found its force constants by perturbation theory, at 300 eV and Γ. They were interpolated to 4×4×4 wavevectors, with the long-ranged forces of the Born charges. A mode's diffusivity sums its couplings to the others by the heat flux, and we gave that sum's delta function a Gaussian's standard deviation of 0.35 meV, which is four spacings of the lower half of the modes. The modes have Bose–Einstein statistics, and the structure is frozen at every temperature. Anharmonicity, the long free paths of sound waves, any electrons' heat and a film's interfaces are left out.", "known_error": "It usually reads low, and it failed its check on changes. For about 35 chalcogenide glasses and films at room temperature, it gave a median of about 0.75 of the measured value, and 0.6 to 1.15 for eight in ten. Most bulk selenides read about 0.7, as did Ge₂Sb₂Te₅, the best-measured film, while one laboratory's films and two Te-rich glasses mostly read high. It followed the changes among bulk Ge–Ga–Se glasses, but among like tellurides it did worse than assuming none. Other temperatures are unchecked, and many such glasses soften or crystallise below 600 K.", "at_300_k_w_per_m_k": 0.194, "along_x_y_and_z_at_300_k_w_per_m_k": [0.213, 0.194, 0.175], "by_temperature_w_per_m_k": {"100 K": 0.17, "150 K": 0.184, "200 K": 0.189, "250 K": 0.192, "300 K": 0.194, "400 K": 0.196, "500 K": 0.196, "600 K": 0.197}}, "dielectric_response": {"method": "Perturbation theory in r²SCAN+rVV10 by our DFT code, on one shifted k-point, with the ions' part from the harmonic modes at Γ. One soft mode can dominate that part in a cell.", "known_error": "These weren't checked against measurements, and defect levels in a quenched cell's gap can inflate them. In 99 chalcogenide cells the electronic constant was a median 6% above that of a method in VASP, and the static one 9%.", "electronic_dielectric_constant": 10.5, "static_dielectric_constant": 36.3, "mean_born_charges_e": {"S": -2.57, "Sb": 3.5, "Se": -2.26}}, "notes_on_the_results": {"remarks": ["1 of the 6 melts showed Bragg peaks at first, and ended amorphous only when cooled again, faster."]}, "run_times": ["r²SCAN+rVV10 relaxation, perturbation theory with a field and Allen–Feldman sums in our DFT code (100 atoms): 992 s on 16 vCPUs (AMD EPYC)."]}